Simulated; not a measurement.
{"formula": "Cs3Ag2HgF9", "space_group": "P-3m1", "property": "Bader charges", "method": {"name": "r²SCAN, with Bader's analysis of the density", "program": "our DFT code", "known_error": "In our tests on over 100 crystals, our DFT code's and VASP's mean charges of an element differed by 0.01 e in the median, and by about 0.3 e at most, in perchlorates, where our DFT code's match a calculation with all the electrons."}, "notes": ["A Bader charge is not an oxidation state: in a salt it's usually smaller, and in an alloy it also counts how the atoms share the space.", "Our own script averages the atoms' charges, and gives any maximum of the density on a bond between two like atoms of a non-metal or metalloid to those atoms.", "Electrons between the atoms, as in an electride, count as an atom's unless the density has a maximum there.", "The values leave out spin–orbit coupling.", "The remaining notes are on the crystal's structure and ground state.", "Without a U, r²SCAN can turn an insulating oxide or halide with moments into a metal.", "r²SCAN can give a metal moments that are too large, or that the real one lacks, and can choose the wrong order."], "caution": "The crystal's structure or ground state is in some doubt; see the notes after the results.", "values": {"mean_charges_e": {"Cs": 0.92, "Ag": 1.21, "Hg": 1.32, "F": -0.72}, "mean_basin_volumes_Å3": {"Cs": 31.7, "Ag": 14.6, "Hg": 17.1, "F": 14.2}}, "structure": {"cell": {"a": 6.329, "c": 7.761}, "sites": [["Cs", "1a", 0, 0, 0], ["Cs", "2d", "1/3", "2/3", 0.334], ["Ag", "2d", "1/3", "2/3", 0.8407], ["Hg", "1b", 0, 0, 0.5], ["F", "3e", 0.5, 0, 0], ["F", "6i", 0.1689, 0.8311, 0.6719]], "relaxed_in": "r²SCAN", "starting_structure": "a calculated one from the Alexandria database"}, "ground_state": {"method": "r²SCAN", "program": "our DFT code", "energy_above_hull_meV_per_atom": 14, "magnetic_order": "antiferromagnetic"}, "notes_on_the_results": {"notes": ["The remaining notes are on the crystal's structure and ground state.", "In its magnetic order, a distortion strains the crystal by up to 0.8% and shifts atoms by up to 0.04 Å, which is averaged out in the structure that is given."]}, "run_times": {"this_property": ["Our DFT code, r²SCAN single point with Bader charges (30 atoms, 224 k-points, spin-polarised): 1.8 min on 16 vCPUs (Intel Xeon)."]}}